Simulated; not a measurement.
{"formula": "BaYAgSe3", "space_group": "Cmcm", "property": "electric field gradients and quadrupole couplings", "method": {"name": "r²SCAN+rVV10", "program": "dft", "known_error": "In our tests on 74 crystals, 83 quadrupole couplings of various elements lay typically 10% from the measured ones, and within 25% four times in five, though small ones can be far off."}, "notes": ["The gradients are for atoms at rest. Vzz is the tensor's principal value of largest size. A coupling is the size of eQVzz/h, for the isotope's tabulated quadrupole moment Q (Stone, IAEA, INDC(NDS)-0833, 2021). A site's number counts its element's sites in the structure's order.", "The remaining notes are on the crystal's structure and ground state.", "r²SCAN+rVV10 puts Cu's and Ag's filled d levels too high, so such a compound's gap is typically 0.6 to 1.1 eV too narrow, and can close."], "caution": "Some of these results are doubtful; see the notes after them.", "structure": {"cell": {"a": 4.252, "b": 14.1, "c": 10.679}, "sites": [["Ag", "4c", 0, 0.4683, 0.25], ["Ba", "4c", 0, 0.7504, 0.25], ["Y", "4a", 0, 0, 0], ["Se", "4c", 0, 0.0787, 0.25], ["Se", "8f", 0, 0.3629, 0.0494]], "relaxed_in": "r²SCAN+rVV10", "starting_structure": "a measured one from the Crystallography Open Database"}, "values": {"sites": {"Ag": {"Vzz_1e21_V_per_m2": 2.22, "asymmetry": 0.97}, "Ba": {"Vzz_1e21_V_per_m2": -0.61, "asymmetry": 0.72, "Vzz_axis": "along a", "isotope": "137Ba", "quadrupole_coupling_size_MHz": 3.46, "highest_NQR_line_MHz": 1.87}, "Y": {"Vzz_1e21_V_per_m2": 2.4, "asymmetry": 0.12}, "Se1": {"Vzz_1e21_V_per_m2": -7.94, "asymmetry": 0.28}, "Se2": {"Vzz_1e21_V_per_m2": 10.2, "asymmetry": 0.25}}}, "ground_state": {"method": "r²SCAN+rVV10", "program": "dft", "energy_above_hull_meV_per_atom": 0, "magnetic_order": "none"}, "notes_on_the_results": {"notes": ["Where the asymmetry is near 1, Vzz's sign and axis say little."]}, "run_times": {"this_property": ["r²SCAN+rVV10 single point with electric field gradients (12 atoms, 144 k-points): 17 s on 4 vCPUs (AMD EPYC)."]}}